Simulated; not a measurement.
{"formula": "ScSbTe3", "space_group": "Pnma", "property": "point defect", "of": {"defect": "Te vacancy", "site": ["Te", "4c", 0.2885, 0.25, 0.2102]}, "method": {"name": "HSE06 supercell at one k-point, with the atoms held where r²SCAN+rVV10 left them after a search in PBEsol, and corrected for its size", "program": "VASP 6.6.1, with our DFT code for the band gap and the permittivities, and pydefect 0.10.1 for the correction", "known_error": "Seven anion vacancies' levels were 0.5 eV from measured ones on average."}, "notes": ["Charges from +2 to −2 were calculated, in a supercell of 60 atoms whose images lie 10.5 Å apart. There, at one mean-value k-point, away from Γ, VASP relaxed 15 defect structures with PBEsol, and then, with r²SCAN+rVV10, the best at each charge that the defect held. A relaxation stops, often at its first step in the second functional, once it is predicted to gain under 4 meV more in the first or 8 meV in the second, and that gain is counted. One that runs out of steps may have up to 50 meV left. The size correction (after Kumagai and Oba) uses a static permittivity of 19 to 35 by axis. Of three sites it is on the one that is lowest at a charge of +2, by 0.04 and 0.13 eV in PBEsol. Its other charges were started only there, and on another site its levels may differ.", "The remaining notes are on the crystal's structure and ground state.", "Without spin–orbit coupling, a narrow gap in r²SCAN+rVV10 of a compound of Sb, Te, Hg or Tl can be too wide as well as too narrow.", "With spin–orbit coupling a gap in r²SCAN+rVV10 is usually too narrow, so it needn't be nearer the real one than the gap without."], "caution": "Some of these results are doubtful; see the notes after them.", "structure": {"cell": {"a": 10.54, "b": 4.187, "c": 14.708}, "sites": [["Sc", "4c", 0.1518, 0.25, 0.0357], ["Sb", "4c", 0.047, 0.25, 0.6447], ["Te", "4c", 0.1666, 0.25, 0.4688], ["Te", "4c", 0.2885, 0.25, 0.2102], ["Te", "4c", 0.4944, 0.25, 0.6212]], "relaxed_in": "r²SCAN+rVV10", "starting_structure": "a calculated one from the Alexandria database"}, "values": {"host_band_gap_eV": 1.15, "stable_charges": [2, 0, -1, -2], "further_charges_may_be_stable": true, "transition_levels": [{"charges": "+2/0", "above_valence_band_eV": 0.31, "below_conduction_band_eV": 0.84}, {"charges": "0/-1", "above_valence_band_eV": 0.56, "below_conduction_band_eV": 0.59}, {"charges": "-1/-2", "above_valence_band_eV": 0.84, "below_conduction_band_eV": 0.31}]}, "ground_state": {"method": "r²SCAN+rVV10", "program": "our DFT code", "energy_above_hull_meV_per_atom": 21, "magnetic_order": "none"}, "notes_on_the_results": {"notes": ["VASP then ran HSE06 on five of the defect's structures and on the perfect cell, with the atoms held. Those are the states that were stable in r²SCAN or might become so, and the hybrid hasn't tested any other charge. The valence-band top is the perfect cell's highest level, moved by r²SCAN's step from its k-point to the true top, and the gap of 1.2 eV is HSE06's by our DFT code. These values leave out spin–orbit coupling, which narrows the ground state's gap by 0.16 eV.", "As the Fermi level rises through the gap, the defect's charge seems to go from +2 to 0, then −1, then −2. (+2/0) lies 0.31 eV above the valence-band top and 0.84 eV below the conduction-band bottom. It takes more than one electron at once, but there the charge +1 lies 0.02 eV higher, so near that a negative U isn't shown. (0/−1) lies 0.56 eV above the valence-band top and 0.59 eV below the conduction-band bottom. (−1/−2) lies 0.84 eV above the valence-band top and 0.31 eV below the conduction-band bottom.", "Counting from the valence-band top, the study from r²SCAN+rVV10's energies, in the same gap, has (+2/0) at 0.19 eV; (0/−1) at 0.55 eV; (−1/−2) at 0.82 eV.", "At a charge of +2, its 2 nearest Sb (at first 2.88 Å away) move about 0.45 Å outwards, and its nearest Sc (at first 2.94 Å away) moves about 0.15 Å outwards. At a charge of 0, its 2 nearest Sb (at first 2.88 Å away) move about 0.25 Å inwards, and its nearest Sc (at first 2.94 Å away) moves by under 0.05 Å on average. At a charge of −1, with one unpaired electron and 61% of the atoms' spin on two Sb, its 2 nearest Sb (at first 2.88 Å away) move about 0.4 Å inwards, and its nearest Sc (at first 2.94 Å away) moves about 0.2 Å inwards. At a charge of −2, its 2 nearest Sb (at first 2.88 Å away) move about 0.45 Å inwards, and its nearest Sc (at first 2.94 Å away) moves about 0.4 Å inwards.", "Not every starting structure settled in the search for a distortion that traps a hole at a charge of −2, so a lower state at a charge of −1 may have been missed.", "The study in r²SCAN has these doubts, which the hybrid hasn't tested. With the Fermi level at the conduction-band bottom, Sb on Te's site and a distant vacancy of Sb together cost 1.3 eV less, so there this vacancy may turn into such a pair. A separate search, for the crystal's doping limits, found this defect lower, with a formation energy at the valence-band top of 2.69 eV at a charge of −2, though perhaps on another site. So a stable charge or a level may be missing or wrong here.", "The remaining notes are on the crystal's structure and ground state.", "The ground state's band edges weren't searched for again with spin–orbit coupling, so its gap with that may be too wide."]}, "run_times": {"this_property": ["Our DFT code, r²SCAN single point, 2 runs (20 atoms): 11 s (16 k-points) and 35 s (60 k-points) on 4 vCPUs.", "Our DFT code, r²SCAN single point with band energies, 2 runs (20 atoms, 48 k-points): 9 s (bands at 12 k-points) and 27 s (bands at 75 k-points) on 16 vCPUs (AMD EPYC).", "Our DFT code, r²SCAN single point with band energies (20 atoms, 32 k-points, bands at 4 k-points): 28 s on 4 vCPUs (Intel Xeon 6975P-C).", "Our DFT code, HSE06 single point with band energies (20 atoms, 24 k-points, bands at 5 k-points): 6.2 min on 32 vCPUs (AMD EPYC).", "Our DFT code, r²SCAN DFPT Γ-point phonons, permittivity and Born charges with their ground state (20 atoms, 48 k-points, 180-point k-mesh for the density and further k-points of its own for the field's response): 19 s on one H100 GPU.", "Our DFT code, r²SCAN DFPT Γ-point phonons with their ground state (20 atoms, 144 k-points): 6.0 min on 16 vCPUs (AMD EPYC).", "pydefect, finite-size charge corrections, 20 runs: 2 to 3 s each on 4 vCPUs, summing to 44 s.", "Its runs, timed or not, include those on the perfect crystal, and the semilocal search for the defect's structures."]}}